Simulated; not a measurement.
{"property": "migration barrier of a dopant or an impurity", "host": "CaF2", "host_structure": "fluorite-type", "guest": "Sb", "defect": "interstitial Sb", "charge": 3, "unpaired_electrons": 0, "choice_of_charge": "A rough first look in r²SCAN tried the charges +5, +3, +1 and −1. This one was taken as the lowest of those over part of the gap. It needn't be the stable one at a given Fermi level.", "definition": "The highest point of the lowest path that was found on which the guest can travel without end in at least one direction, counted from the defect's lowest form (a form is a relaxed local minimum), at a fixed charge and spin. As for diffusion in equilibrium, the path needn't pass through that form, though a guest that starts there has to get out of it first. The guest may take a host atom's site while that atom stays beside it (within 3.3 Å for the lowest form, unless the path has a lower one, and about 4.7 Å on the way, or 0.3 Å more in the larger cell). It leaves out the energy to form the defect, and any trapping at others.", "method": "Plane-wave PAW DFT in our DFT code, on the host's r²SCAN lattice, with the supercell fixed and all atoms free. Forms were relaxed from many starts and joined by climbing-image elastic bands, in r²SCAN at 420 eV, in 81 sites with one mean-value k-point. The search then went on from its low forms and hops in 324 sites with the Γ point. In all it took 312 relaxations and 280 bands in r²SCAN. r²SCAN's barrier is from single points on the deciding structures, at 520 eV with one mean-value k-point. HSE06's adds to each of those the change from r²SCAN to HSE06 in the 81-site cell, where both relaxed the forms and the bands. HSE06 had no search of its own. The barrier has no spin polarisation. Single points at 420 eV, with the searches' k-points, then tested the lowest form and the highest saddle against r²SCAN's triplet and, if that lay under 2.5 eV above, against a start with opposite spins. Warnings about magnetism can come from those. A charged cell has a uniform background, and no correction, which would nearly cancel in a barrier. There is no zero-point, thermal, spin–orbit or added dispersion term.", "known_errors": "Against measured barriers of interstitials, r²SCAN missed 13 in covalent semiconductors, mostly silicon, by 0.11 eV on average (at worst 0.75 too low); 5 of H, Li and He in TiO₂, SnO₂ and In₂O₃ by 0.42 eV on average (at worst 1.15 too low); and 10 loosely measured ones, most in nitrides, by 0.43 eV on average (at worst 1.15 too low). HSE06 did about as well. None was of a halogen or in HfO₂, ZrO₂ or Al₂O₃, and a measured barrier can include trapping or be along a harder direction. The search can miss a lower form or path. A second one, with other random starts and twice the effort, moved 3 of 97 barriers by over 0.1 eV. VASP, on the same structures, came within 0.02 eV of 18 r²SCAN barriers of closed-shell defects in hosts with a gap, on average, and 0.11 at worst.", "doubts": ["Some of these results are doubtful; see the notes after them."], "migration_barrier_eV": {"r2SCAN": 2.0, "HSE06": 1.96}, "r2SCAN_barrier_is_for_travel": "in all three dimensions", "directions": {"about": "These are r²SCAN's as relaxed, and those by extent count from form A. Directions and planes are in the conventional cell, and stand for their equivalents, which together may span more dimensions than one path does. All but the lowest had a lighter search, and so are upper bounds.", "r2SCAN_barriers_by_extent_of_travel_eV": {"in all three dimensions": 2.0}, "if_it_never_rests_on_a_host_site": {"r2SCAN_barrier_eV": 2.33, "from_a_form_whose_r2SCAN_energy_is_eV": 0.48, "which_is": "Sb 0.6 Å from a site of Ca, with a displaced Ca atom 3.2 Å from it. Nearest to the guest are 5 F at 1.95 to 2.25 Å."}}, "path": {"about": "Structures and energies here are r²SCAN's as relaxed, before the final single points, and energies count from form A. A letter stands for all of a form's copies by symmetry, and a hop may be taken either way. Up to five of the lowest forms are listed, with those on the path. Other atoms than those named may lie well off their sites.", "forms": {"A": {"r2SCAN_energy_eV": 0.0, "is": "Sb 0.4 Å from a site of Ca, with a displaced Ca atom 3.0 Å from it. Nearest to the guest are 4 F at 2.06 Å."}, "B": {"r2SCAN_energy_eV": 0.35, "is": "Sb 0.6 Å from a site of Ca, with a displaced F atom 1.9 Å from it, and a host atom on another element's site. Nearest to the guest are 5 F at 1.95 to 2.09 Å."}, "C": {"r2SCAN_energy_eV": 0.48, "is": "Sb 0.6 Å from a site of Ca, with a displaced Ca atom 3.2 Å from it. Nearest to the guest are 5 F at 1.95 to 2.25 Å."}, "D": {"r2SCAN_energy_eV": 0.51, "is": "Sb 0.6 Å from a site of Ca, with a displaced Ca atom 3.2 Å from it. Nearest to the guest are 5 F at 1.98 to 2.13 Å."}, "E": {"r2SCAN_energy_eV": 0.61, "is": "Sb 0.7 Å from a site of Ca, with a displaced Ca atom 3.2 Å from it. Nearest to the guest are 5 F at 2.02 to 2.12 Å."}, "F": {"r2SCAN_energy_eV": 0.83, "is": "Sb 0.6 Å from a site of Ca, with a displaced F atom 1.9 Å from it, and a host atom on another element's site. Nearest to the guest are 5 F at 1.95 to 2.12 Å."}, "G": {"r2SCAN_energy_eV": 1.26, "is": "Sb between the sites. Nearest to the guest are 8 F at 2.22 to 2.30 Å."}, "H": {"r2SCAN_energy_eV": 1.73, "is": "Sb 0.7 Å from a site of Ca, with a displaced F atom 2.0 Å from it, and a host atom on another element's site. Nearest to the guest are 4 F at 1.97 to 2.09 Å and 1 F at 2.39 Å."}}, "hops": [{"hop": 1, "between": ["A", "G"], "largest_moves": "Sb by 2.4 Å and Ca by 2.3 Å", "r2SCAN_energies_along_it_eV": [0.0, 0.7, 1.46, 1.59, 2.0, 1.94, 1.91, 1.9, 1.32, 1.26], "is_the_highest": true}, {"hop": 2, "between": ["A", "C"], "largest_moves": "F by 2.1 Å and F by 1.9 Å", "r2SCAN_energies_along_it_eV": [0.0, 0.1, 0.31, 0.53, 0.64, 0.6, 0.48]}, {"hop": 3, "between": ["F", "C"], "largest_moves": "F by 2.3 Å", "r2SCAN_energies_along_it_eV": [0.83, 0.95, 1.0, 0.88, 0.58, 0.48]}, {"hop": 4, "between": ["F", "H"], "largest_moves": "Ca by 2.0 Å and F by 1.7 Å", "r2SCAN_energies_along_it_eV": [0.83, 0.93, 1.21, 1.71, 1.89, 1.99, 1.93, 1.77, 1.73]}, {"hop": 5, "between": ["H", "H"], "largest_moves": "F by 1.9 Å, F by 1.9 Å and Sb by 0.5 Å", "r2SCAN_energies_along_it_eV": [1.73, 1.74, 1.75, 1.75, 1.74, 1.75, 1.74, 1.73]}], "a_sequence_of_hops_that_repeats": [1, 1, 2, 3, 4, 5, 4, 3, 2], "at_the_highest_saddle": "Nearest to the guest are 5 F at 2.04 to 2.18 Å."}, "r2SCAN_as_relaxed_by_sites_in_the_supercell_eV": {"81": 2.6, "324": 2.0, "81, for the larger cell's form and saddle": 2.47}, "structures": {"about": "The cells are the host's r²SCAN ones. The atoms are those within 4.5 Å of the guest, in Å from it, as r²SCAN relaxed them. The saddle needn't lie beside the lowest form.", "space_group": "Fm-3m (225)", "conventional_cell_ang": [[5.439, 0.0, 0.0], [0.0, 5.439, 0.0], [0.0, 0.0, 5.439]], "supercell_ang": [[0.0, 0.0, 16.316], [16.316, 0.0, 0.0], [0.0, 16.316, 0.0]], "lowest_form": ["Sb 0.00 0.00 0.00", "F 1.27 -1.27 -1.01", "F -1.27 -1.27 -1.01", "F -1.27 1.27 -1.01", "F 1.27 1.27 -1.01", "F -1.38 -1.38 1.82", "F 1.38 -1.38 1.82", "F -1.38 1.39 1.83", "F 1.39 1.39 1.83", "Ca 0.00 0.00 3.04", "Ca -2.84 0.00 -2.48", "Ca 0.00 -2.84 -2.48", "Ca 0.00 2.84 -2.48", "Ca 2.84 0.00 -2.48", "Ca -2.80 -2.80 0.39", "Ca 2.80 -2.80 0.39", "Ca 2.80 2.80 0.39", "Ca -2.80 2.80 0.39", "F -1.37 -1.37 -3.68", "F 1.37 -1.37 -3.68", "F 1.37 1.37 -3.68", "F -1.37 1.37 -3.68", "Ca 0.00 -3.01 3.11", "Ca -3.02 0.00 3.11", "Ca 3.02 0.00 3.11", "Ca 0.00 3.02 3.11", "F 1.37 -4.01 -1.01", "F -1.37 -4.01 -1.01", "F -4.01 -1.36 -1.01", "F 4.01 -1.36 -1.01", "F -4.01 1.37 -1.01", "F 4.01 1.37 -1.01", "F -1.36 4.01 -1.01", "F 1.37 4.01 -1.01"], "highest_saddle": ["Sb 0.00 0.00 0.00", "F -1.52 1.13 -0.76", "F -0.44 -1.00 -1.73", "F 0.94 1.49 -1.08", "F 1.79 -0.95 -0.59", "F -1.62 -1.44 0.23", "F -1.20 1.54 1.92", "F 1.57 1.56 1.88", "F 1.68 -1.20 2.10", "F -0.94 -1.30 2.55", "Ca 0.20 -2.84 1.14", "Ca -2.98 0.32 0.94", "Ca 0.31 0.39 -3.20", "Ca 0.24 3.19 0.93", "Ca 3.22 0.16 0.97", "Ca 0.26 0.21 3.63", "Ca -2.54 -2.51 -1.74", "F 1.81 -1.16 -3.41", "F -1.10 -3.90 -0.44", "F -1.26 1.85 -3.42", "F 1.62 -3.74 -0.42", "F -4.01 -1.06 -0.52", "F -3.99 1.72 -0.49", "F -1.15 4.20 -0.52", "F 1.81 1.84 -3.55", "Ca 3.08 -2.50 -1.89", "F 4.10 1.62 -0.52", "Ca -2.61 3.09 -1.93"]}, "notes_on_the_results": {"doubts": ["4 of the search's elastic bands or relaxations gave no result, which could hide a lower path.", "r²SCAN's barrier changed by -0.60 eV from the smaller supercell to the larger, so it may not be converged in the cell's size."]}, "warnings_in_any_run_including_those_set_aside": {"cutoff_below_recommended": "The cutoff of 420 eV is below the recommended 500 eV.", "neb_end_point": "The last end point is at least 0.159 eV higher than another geometry on the same side of the energy maximum, so the barrier from this end point is underestimated.", "barrier_in_doubt": "The path is highest at an end point, so it has no barrier, to the accuracy of force_tolerance."}, "run_times": ["a first look at one charge, with several r²SCAN relaxations side by side, in our DFT code (82 atoms): 96 s on 16 vCPUs (AMD EPYC).", "a stretch of the search, which is many r²SCAN relaxations and elastic bands, in our DFT code, 10 runs (82 to 325 atoms): 658 to 6,574 s each on 16 vCPUs (AMD EPYC).", "r²SCAN single point, in our DFT code, 2 runs (82 atoms): 17 to 18 s each on 16 vCPUs (AMD EPYC).", "r²SCAN single point, at the higher cutoff and on the finer mesh, in our DFT code, 3 runs (325 atoms): 134 to 192 s each on 16 vCPUs (AMD EPYC).", "relaxations in r²SCAN and then in HSE06, in our DFT code (82 atoms): 78 s on 16 vCPUs (AMD EPYC).", "elastic bands in r²SCAN and then in HSE06, with their ends' relaxations, in our DFT code, 2 runs (82 atoms): 292 to 461 s each on 16 vCPUs (AMD EPYC).", "HSE06 single point, in our DFT code (82 atoms): 46 s on 16 vCPUs (AMD EPYC).", "r²SCAN single points that test a closed shell against spin-polarised states, in our DFT code, 3 runs (82 to 325 atoms): 47 to 316 s each on 16 vCPUs (AMD EPYC)."]}